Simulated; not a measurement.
{"formula": "La4Pd2Ga5", "space_group": "P2/m", "property": "optical response and colour of a metal", "method": {"name": "r²SCAN", "program": "dft", "known_error": "In our tests on 21 metals, its reflectance near 633 nm missed the measured one by 4 percentage points in the median, but by 19 to 28 in copper, TiN and AuAl₂, and in an earlier test by 38 in VN."}, "notes": ["The spectrum is that of independent particles, without local fields or spin–orbit coupling. The free electrons' damping isn't calculated, but taken as 0.1 eV. The transitions between bands are smeared by 0.1 eV, and their lifetimes, which would smooth peaks and dips, are left out.", "A reflectance is a flat surface's at normal incidence, and the colour is that of its mirror reflection in daylight. They and ε are means over polarisations. The film is free-standing and has that mean ε, and the sunlight is AM1.5G. The sphere is far smaller than the wavelength, and a value for a range is a mean over photon energy.", "r²SCAN misplaces the f levels of La, so the transitions from or to them are unreliable.", "The lowest plasmon is taken as the first energy at which ε₁ rises through zero with an ε₂ under 2, or under 5 if that zero is sharp. The strongest peak of energy loss can lie far higher. Over 8 eV ε₁ often grazes zero, so the plasmon can be many eV wide, and another zero could have counted. Its energy hasn't been tested against measurement."], "values": {"unscreened_plasma_energy_of_free_electrons_eV": 3.46, "least_unscreened_plasma_energy_over_polarisations_eV": 2.5, "polarisation_of_plasmon_and_onset": "in the direction in which the crystal conducts best", "lowest_plasmon_eV": 12.6, "interband_onset_eV": null, "reflectance_percent": {"450 nm": 49, "550 nm": 57, "633 nm": 61, "650 nm": 61}, "permittivity_at_633_nm": {"ε1": -7.4, "ε2": 18}, "interband_ε2": {"0.5 eV": 85, "0.75 eV": 56, "1 eV": 42, "1.25 eV": 33, "1.5 eV": 25, "2 eV": 17, "3 eV": 10, "5 eV": 7.5}, "plasmonic_quality_−ε1/ε2_at_633_nm": 0.41, "colour_CIELAB": {"L*": 80, "a*": 0, "b*": 8, "C*": 8}, "sunlight_absorbed_by_an_opaque_piece_percent": 37, "daylight_through_a_10_nm_film_percent": 29, "width_of_hyperbolic_range_eV": 0.0, "absorption_of_a_small_sphere_in_water_um2_per_um3": {"400 to 700 nm": 20, "700 to 1350 nm": 4.9}, "mean_interband_ε2_from_800_to_2500_nm": 45}, "structure": {"cell": {"a": 7.211, "b": 3.951, "c": 9.332, "beta": 93.52}, "sites": [["La", "2m", 0.2407, 0, 0.5642], ["La", "2m", 0.3224, 0, 0.1235], ["Pd", "2n", 0.4299, 0.5, 0.356], ["Ga", "1b", 0, 0.5, 0], ["Ga", "2n", 0.0549, 0.5, 0.2959], ["Ga", "2n", 0.2932, 0.5, 0.8387]], "relaxed_in": "r²SCAN", "starting_structure": "a guess, made by putting other elements into a known structure and scaling its cell"}, "ground_state": {"method": "r²SCAN", "program": "dft", "energy_above_hull_meV_per_atom": 177, "magnetic_order": "none"}, "notes_on_the_results": {"notes": ["The free electrons' plasma energy is 3.46 eV (4.5 along b, 3.1 at 12° from a and 2.5 at 15° from c). The plasmon is given for light polarised in the direction in which the crystal conducts best. That polarisation's ε₁ first rises through zero at 2.63 eV, but with an ε₂ of 8.6 that is too damped to count as a plasmon. The lowest zero that is sharp, or has little loss, is the plasmon at 12.60 eV.", "For light polarised in the direction in which the crystal conducts best, the ε₂ of the transitions between bands is already over 1 at 0.3 eV, the lowest energy that is looked at, so no onset is given. A clear window, in which it stays under 1 just above the plasmon, is looked for only where the plasmon lies under 5 eV.", "At 633 nm, depending on the polarisation, the reflectance runs from 59 to 64%, a contrast of 5 points.", "The absorption of a small sphere of it in water has no strong, clear peak between 0.5 and 5 eV, but rises to 71 μm² per μm³ by 5 eV. The sphere's plasmon needs ε₁ near −3.5 and a small ε₂.", "From 3.19 eV to 3.55 eV, ε₁ is negative for one polarisation and positive for another, and that is the widest of several such stretches. But to count as hyperbolic it has to be larger in size than ε₂ in both, and no such range is 0.05 eV wide. Within that stretch it comes nearest at 3.32 eV, where ε is −2.4 + 8.7i at 41° from a and 0.54 + 9.7i along b."]}, "run_times": {"this_property": ["r²SCAN single point with independent-particle optics (11 atoms, 240 k-points, 120-point k-mesh for the optics, 207 bands, k·p interpolation between the k-points): 31 s on 16 vCPUs (AMD EPYC)."]}}